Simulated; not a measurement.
{"formula": "Mn2Fe3Ga3", "space_group": "Pmmm", "property": "phonon-limited electrical resistivity", "method": {"name": "Harmonic phonons and their coupling to each spin's electrons by linear response in PBEsol, without spin–orbit coupling, and then the Boltzmann equation with the spins held in the ground state's order, whose result our own script scales to the converged plasma energies", "program": "dft", "known_error": "It leaves out magnons and disorder of the spins, and in our tests it gave 0.24 to 0.79 times the measured resistivities of seven magnets that are ordered at 300 K, and Fe's current a polarisation of 21%, against 77% measured in a film (arXiv:2412.20531)."}, "notes": ["The mesh of phonons stands for a supercell 13 Å wide.", "The resistivity that is given without an axis is the inverse of the conductivity's mean over directions, any mean free path is a mean too, and each plasma energy a root mean square.", "Magnons and disorder of the spins are left out. They add to the resistivity and mix the two spins' currents, the more so the nearer the ordering temperature is, which isn't calculated here.", "A magnet's phonons are interpolated plainly, with no correction from the mesh for the Fermi surface, which can put λ a fifth or more off.", "These numbers are for spins that are held in order, which can itself make directions differ. If the real crystal orders only below 300 K, or not at all, then at 300 K its current isn't polarised, and any disordered moments may scatter more than the phonons do.", "It's in PBEsol since we don't run r²SCAN's linear response on magnets.", "The remaining notes are on the crystal's structure and ground state.", "r²SCAN puts the magnetic metals Cr, Fe and Co too low in energy beside many of their compounds, so one that has been made can seem unstable, most of all where that element is among its competing phases.", "r²SCAN can give a metal moments that are too large, or that the real one lacks, and can choose the wrong order."], "caution": "Some of these results are doubtful; see the notes after them.", "structure": {"cell": {"a": 3.697, "b": 3.632, "c": 7.712}, "sites": [["Mn", "2q", 0, 0, 0.2509], ["Fe", "1b", 0.5, 0, 0], ["Fe", "1e", 0, 0.5, 0], ["Fe", "1g", 0, 0.5, 0.5], ["Ga", "1d", 0.5, 0, 0.5], ["Ga", "2t", 0.5, 0.5, 0.2375]], "relaxed_in": "r²SCAN", "starting_structure": "a calculated one from the Alexandria database"}, "values": {"resistivity_300K_microohm_cm": 34, "resistivity_by_axis_300K_microohm_cm": {"a": 27, "b": 26, "c": 69}, "current_weighted_mean_free_path_300K_nm": 10, "currents_spin_polarisation_towards_the_majority_percent": 75, "largest_size_of_that_polarisation_along_any_direction_percent": 83, "carriers_by_spin": {"majority": {"plasma_energy_eV": 2.1, "states_at_fermi_level_per_eV_per_atom": 0.18, "electron_phonon_coupling_lambda": 0.15, "transport_electron_phonon_coupling": 0.15}, "minority": {"plasma_energy_eV": 1.6, "states_at_fermi_level_per_eV_per_atom": 0.46, "electron_phonon_coupling_lambda": 0.69, "transport_electron_phonon_coupling": 0.65}}}, "ground_state": {"method": "r²SCAN", "program": "dft", "energy_above_hull_meV_per_atom": 47, "magnetic_order": "ferromagnetic"}, "notes_on_the_results": {"notes": ["The values aren't for the structure given, but for the one to which it relaxes again in PBEsol, where its volume is 6.2% smaller and its cell's proportions change by 4%. The moments within its atoms' spheres are 22% below the ground state's, and its net moment is 11.07 μB per formula unit, against the ground state's 13.49.", "The current is shared between the spins by Ziman's formula, as if only phonons scattered, and no collision flipped a spin. Its polarisation is then +75% in the mean over directions, and runs from +42% to +83% with the direction.", "Any mean free path isn't scaled to the converged plasma energies, and its convergence wasn't checked. With an eighth of the points on the mesh for the Fermi surface, the resistivity differs by up to 3%. For any spin that carries much of the current, the full mesh's density of states is within 3% of the converged one. The phonons' own mesh wasn't refined. At q = (0, 0, 0.5), q = (0, 0.5, 0), q = (0, 0.5, 0.5), q = (0.5, 0, 0), q = (0.5, 0, 0.5) and q = (0.5, 0.5, 0) in the reciprocal axes of the cell that is given, where a distortion would double the primitive cell, the phonons are merely interpolated, so an instability there could be missed."]}, "run_times": {"this_property": ["PBEsol single point, 2 runs (8 atoms, spin-polarised): 5 s (100 k-points) and 20 s (900 k-points) on 4 vCPUs (Intel Xeon).", "PBEsol relaxation (8 atoms, 392 k-points, spin-polarised, 8 steps): 12 s on 16 vCPUs (Intel Xeon).", "PBEsol DFPT electron–phonon coupling with its ground state and Boltzmann resistivity (8 atoms, 486 k-points, 18-point q-mesh, 9,216-point fine k- and q-mesh, spin-polarised): 52 min on 60 vCPUs (Intel Xeon).", "Together these used 52 vCPU-hours."]}}